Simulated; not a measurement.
{"formula": "DyCo2Ge2", "space_group": "I4/mmm", "property": "electric field gradients and quadrupole couplings", "method": {"name": "r²SCAN", "program": "our DFT code", "known_error": "In our tests on 74 crystals, none a known magnet or with a U, 83 quadrupole couplings lay typically 10% from the measured ones, but small ones can be far off, and in four salts with nearly degenerate d orbitals Fe's Mössbauer splittings were mostly 1.6 to 3 times too large."}, "notes": ["The gradients are for atoms at rest. Vzz is the tensor's principal value of largest size. A coupling is the size of eQVzz/h, for the isotope's tabulated quadrupole moment Q (Stone, IAEA, INDC(NDS)-0833, 2021).", "The gradients are those of the magnetic state, whose order, uneven filling of the orbitals or slight distortion can give a site a gradient or an asymmetry that the structure's symmetry forbids. Where it makes a site's atoms differ, the largest is given. An NQR line leaves out the hyperfine field of that order, which would split it.", "In our tests on five metals of lanthanides with 4f in the core, each relaxed in both codes, our DFT code's and VASP's gradients at atoms other than the lanthanide and Pt differed by up to a quarter, and small ones and their asymmetries by more.", "Any hyperfine field from the 4f moments of Dy is left out.", "The remaining notes are on the crystal's structure and ground state.", "Dy is calculated as trivalent, with its 4f electrons held in the core, so their moment and levels are left out. Its PAW file is pslibrary's, regenerated with an added f projector that was set by agreement with VASP.", "r²SCAN can give a metal moments that are too large, or that the real one lacks, and can choose the wrong order."], "caution": "Some of these results are doubtful; see the notes after them.", "values": {"sites": {"Dy": {"Vzz_1e21_V_per_m2": null}, "Co": {"Vzz_1e21_V_per_m2": 2.2, "asymmetry": 0.93, "Vzz_axis": "at right angles to c", "isotope": "59Co", "quadrupole_coupling_size_MHz": 22.4, "highest_NQR_line_MHz": 4.35}, "Ge": {"Vzz_1e21_V_per_m2": 7.89, "asymmetry": 0.07, "isotope": "73Ge", "quadrupole_coupling_size_MHz": 37.4, "highest_NQR_line_MHz": 6.23}}}, "structure": {"cell": {"a": 3.996, "c": 9.828}, "sites": [["Dy", "2a", 0, 0, 0], ["Co", "4d", 0, 0.5, 0.25], ["Ge", "4e", 0, 0, 0.3698]], "relaxed_in": "r²SCAN", "starting_structure": "a calculated one from the Materials Project"}, "ground_state": {"method": "r²SCAN", "program": "our DFT code", "energy_above_hull_meV_per_atom": 0, "magnetic_order_without_4f_moments": "antiferromagnetic"}, "notes_on_the_results": {"notes": ["In 10²¹ V/m², Vzz comes out as −6.21 (asymmetry 0.33) at Dy. That isn't given as a value, since the 4f electrons are frozen as a round shell, which leaves out their own gradient.", "By Löwdin's projections, Co's d orbitals hold 7.96 electrons, and dxy + dx²−y² − (dxz + dyz)/2 − dz² is +0.12, with z along the axis of Vzz. These counts move charge from anions to cations, so they compare only between sites with like neighbours, and to about 0.03 electron. A positive imbalance makes Vzz more positive, but uneven p orbitals, which aren't counted, often outweigh it.", "At Ge, a coarser mesh of k-points may change the gradient by up to a quarter, or by 0.04 × 10²¹ V/m² where it is small.", "Where the asymmetry is near 1, Vzz's sign and axis say little.", "The remaining notes are on the crystal's structure and ground state.", "In its magnetic order, a distortion strains the crystal by up to 1.1%, which is averaged out in the structure that is given."]}, "run_times": {"this_property": ["Our DFT code, r²SCAN single point with electric field gradients, 2 runs (10 atoms, spin-polarised): 71 s (1,152 k-points) and 2.3 min (2,640 k-points) on 16 vCPUs (AMD EPYC).", "Our DFT code, r²SCAN single point (10 atoms, 600 k-points, spin-polarised): 63 s on 16 vCPUs (AMD EPYC).", "Together these used 72 vCPU-minutes."]}}